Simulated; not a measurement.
{"formula": "BaScZn10", "space_group": "Pmmm", "property": "optical response and colour of a metal", "method": {"name": "r²SCAN", "program": "dft", "known_error": "In our tests on 21 metals, its reflectance near 633 nm missed the measured one by 4 percentage points in the median, but by 19 to 28 in copper, TiN and AuAl₂, and in an earlier test by 38 in VN."}, "notes": ["The spectrum is that of independent particles, without local fields or spin–orbit coupling. The free electrons' damping isn't calculated, but taken as 0.1 eV. The transitions between bands are smeared by 0.1 eV, and their lifetimes, which would smooth peaks and dips, are left out.", "A reflectance is a flat surface's at normal incidence, and the colour is that of its mirror reflection in daylight. They and ε are means over polarisations. The film is free-standing and has that mean ε, and the sunlight is AM1.5G. The sphere is far smaller than the wavelength, and a value for a range is a mean over photon energy.", "The lowest plasmon is taken as the first energy at which ε₁ rises through zero with an ε₂ under 2, or under 5 if that zero is sharp. The strongest peak of energy loss can lie far higher. Over 8 eV ε₁ often grazes zero, so the plasmon can be many eV wide, and another zero could have counted. Its energy hasn't been tested against measurement."], "values": {"unscreened_plasma_energy_of_free_electrons_eV": 4.32, "least_unscreened_plasma_energy_over_polarisations_eV": 3.31, "polarisation_of_plasmon_and_onset": "along a", "lowest_plasmon_eV": 11.35, "interband_onset_eV": null, "reflectance_percent": {"450 nm": 60, "550 nm": 60, "633 nm": 60, "650 nm": 60}, "permittivity_at_633_nm": {"ε1": -2.3, "ε2": 27}, "interband_ε2": {"0.5 eV": 68, "0.75 eV": 36, "1 eV": 28, "1.25 eV": 28, "1.5 eV": 34, "2 eV": 27, "3 eV": 18, "5 eV": 4.7}, "plasmonic_quality_−ε1/ε2_at_633_nm": 0.08, "colour_CIELAB": {"L*": 82, "a*": -1, "b*": 0, "C*": 1}, "sunlight_absorbed_by_an_opaque_piece_percent": 37, "daylight_through_a_10_nm_film_percent": 16, "width_of_hyperbolic_range_eV": 0.0, "absorption_of_a_small_sphere_in_water_um2_per_um3": {"400 to 700 nm": 12, "700 to 1350 nm": 4.5}, "mean_interband_ε2_from_800_to_2500_nm": 35}, "structure": {"cell": {"a": 4.166, "b": 5.436, "c": 9.312}, "sites": [["Ba", "1a", 0, 0, 0], ["Sc", "1g", 0, 0.5, 0.5], ["Zn", "1d", 0.5, 0, 0.5], ["Zn", "1f", 0.5, 0.5, 0], ["Zn", "2q", 0, 0, 0.349], ["Zn", "2r", 0, 0.5, 0.1882], ["Zn", "4v", 0.5, 0.2652, 0.2742]], "relaxed_in": "r²SCAN", "starting_structure": "a calculated one from the Alexandria database"}, "ground_state": {"method": "r²SCAN", "program": "dft", "energy_above_hull_meV_per_atom": 79, "magnetic_order": "none"}, "notes_on_the_results": {"notes": ["The free electrons' plasma energy is 4.32 eV (5.2 along a, 4.2 along b and 3.3 along c). The plasmon is given for light polarised along a, where the crystal conducts best. That polarisation's ε₁ first rises through zero at 1.21 eV, but with an ε₂ of 25 that is too damped to count as a plasmon. The lowest zero that is sharp, or has little loss, is the plasmon at 11.35 eV.", "For light polarised along a, the ε₂ of the transitions between bands is already over 1 at 0.3 eV, the lowest energy that is looked at, so no onset is given. A clear window, in which it stays under 1 just above the plasmon, is looked for only where the plasmon lies under 5 eV.", "At 633 nm, depending on the polarisation, it reflects 62% along a, 60% along b and 59% along c, a contrast of 2 points by the unrounded values.", "The absorption of a small sphere of it in water has no strong, clear peak between 0.5 and 5 eV, but rises to 87 μm² per μm³ by 5 eV. The sphere's plasmon needs ε₁ near −3.5 and a small ε₂.", "From 0.97 eV to 1.21 eV, ε₁ is negative for one polarisation and positive for another, and that is the widest of several such stretches. But to count as hyperbolic it has to be larger in size than ε₂ in both, and no such range is 0.05 eV wide. Within that stretch it comes nearest at 1.08 eV, where ε is −9.6 + 23i along a, −0.09 + 32i along b and 2.8 + 35i along c."]}, "run_times": {"this_property": ["r²SCAN single point with independent-particle optics (12 atoms, 288 k-points, 144-point k-mesh for the optics, 145 bands, k·p interpolation between the k-points): 3.5 min on 4 vCPUs (Intel Xeon)."]}}